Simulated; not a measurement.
{"formula": "Ni8RhIr2", "space_group": "C2/m", "property": "electric field gradients and quadrupole couplings", "method": {"name": "r²SCAN", "program": "our DFT code", "known_error": "These runs use our DFT code's usual PAW data, as the ground state did."}, "notes": ["The gradients are for atoms at rest. Vzz is the tensor's principal value of largest size. A coupling is the size of eQVzz/h, for the isotope's tabulated quadrupole moment Q (Stone, IAEA, INDC(NDS)-0833, 2021). A site's number counts its element's sites in the structure's order.", "Spin–orbit coupling is left out, which can move the gradients at and beside Ir. In our tests it moved some heavy elements' by next to nothing, and Bi's in Bi₂Se₃ by over half.", "The gradients are those of the magnetic state, whose order, uneven filling of the orbitals or slight distortion can give a site a gradient or an asymmetry that the structure's symmetry forbids. Where it makes a site's atoms differ, the largest is given. An NQR line leaves out the hyperfine field of that order, which would split it.", "The remaining notes are on the crystal's structure and ground state.", "The magnetic orders were compared without spin–orbit coupling, which is strong on Rh, and can change which is lowest.", "r²SCAN can give a metal moments that are too large, or that the real one lacks, and can choose the wrong order."], "caution": "Some of these results are doubtful; see the notes after them.", "structure": {"cell": {"a": 12.987, "b": 3.6, "c": 5.699, "beta": 105.22}, "sites": [["Ni", "4i", 0.0878, 0, 0.4536], ["Ni", "4i", 0.1817, 0, 0.9141], ["Ni", "4i", 0.3652, 0, 0.8187], ["Ni", "4i", 0.4543, 0, 0.2759], ["Rh", "2a", 0, 0, 0], ["Ir", "4i", 0.2752, 0, 0.3602]], "relaxed_in": "r²SCAN", "starting_structure": "a calculated one from the Alexandria database"}, "values": {"sites": {"Ni1": {"Vzz_1e21_V_per_m2": -2.02, "asymmetry": 0.34, "isotope": "61Ni", "quadrupole_coupling_size_MHz": 7.92, "highest_NQR_line_MHz": 4.04}, "Ni2": {"Vzz_1e21_V_per_m2": -2.18, "asymmetry": 0.23, "isotope": "61Ni", "quadrupole_coupling_size_MHz": 8.53, "highest_NQR_line_MHz": 4.3}, "Ni3": {"Vzz_1e21_V_per_m2": -2.24, "asymmetry": 0.94, "isotope": "61Ni", "quadrupole_coupling_size_MHz": 8.76, "highest_NQR_line_MHz": 4.98}, "Ni4": {"Vzz_1e21_V_per_m2": 0.81, "asymmetry": 0.39, "isotope": "61Ni", "quadrupole_coupling_size_MHz": 3.17, "highest_NQR_line_MHz": 1.63}, "Rh": {"Vzz_1e21_V_per_m2": -0.76, "asymmetry": 0.1}, "Ir": {"Vzz_1e21_V_per_m2": -0.92, "asymmetry": 0.72, "Vzz_axis": "at 36° to its shortest bond (to Ni)", "isotope": "191Ir", "quadrupole_coupling_size_MHz": 18.1, "highest_NQR_line_MHz": 9.81}}}, "ground_state": {"method": "r²SCAN", "program": "our DFT code", "energy_above_hull_meV_per_atom": 22, "magnetic_order": "ferromagnetic"}, "notes_on_the_results": {"notes": ["At Ir, a coarser mesh of k-points changes the gradient by 10%.", "By Löwdin's projections in our DFT code, Ir's d orbitals hold 8.05 electrons, and dxy + dx²−y² − (dxz + dyz)/2 − dz² is +0.06, with z along the axis of Vzz. These counts move charge from anions to cations, so they compare only between sites with like neighbours, and to about 0.03 electron. A positive imbalance makes Vzz more positive, but uneven p orbitals, which aren't counted, often outweigh it.", "The gradient at Ir is less sure than the known error says.", "The gradient at Ni1, Ni2, Ni3 and Ni4 is less sure than the known error says. In our repeats of gradients over 0.3 × 10²¹ V/m² that passed our other checks, our DFT code's and VASP's sizes differed by over a quarter at 17 of 48 sites of Ni, against 4% of the sites of most other elements.", "At Ni1, Ni2, Ni3, Ni4 and Rh, a coarser mesh of k-points may change the gradient by up to a quarter, or by 0.04 × 10²¹ V/m² where it is small.", "Where the asymmetry is near 1, Vzz's sign and axis say little."]}, "run_times": {"this_property": ["Our DFT code, r²SCAN single point with electric field gradients (11 atoms, 1,440 k-points, spin-polarised): 1.7 min on 16 vCPUs (Intel Xeon).", "Our DFT code, r²SCAN single point with electric field gradients on a coarser k-mesh as a check (11 atoms, 800 k-points, spin-polarised): 1.9 min on 16 vCPUs (Intel Xeon).", "Our DFT code, r²SCAN single point (11 atoms, 800 k-points, spin-polarised): 2.5 min on 16 vCPUs (Intel Xeon).", "Together these used 98 vCPU-minutes."]}}